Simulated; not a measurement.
{"formula": "La2AgZn3Al4", "space_group": "P-4m2", "property": "plasma frequency and Fermi velocity", "method": {"name": "r²SCAN", "program": "The DFT code and BoltzTraP2 26.3.1", "known_error": "In our tests on 28 metals, its plasma frequencies missed the measured ones by 13% in the median and were mostly too high, most of all in the magnets Fe and FeSn, at 1.7 and 2.6 times the measured."}, "notes": ["BoltzTraP2 interpolated the bands from 654 irreducible k-points. The sums over the Fermi surface are at 300 K, without spin–orbit coupling. The plasma frequency is Drude's, unscreened. All electrons are taken to have one mean free path λ, which isn't calculated. Correlations that make electrons heavier are left out."], "structure": {"cell": {"a": 4.337, "c": 10.768}, "sites": [["La", "2g", 0, 0.5, 0.2521], ["Ag", "1a", 0, 0, 0], ["Zn", "1b", 0.5, 0.5, 0], ["Zn", "2g", 0, 0.5, 0.6344], ["Al", "1c", 0.5, 0.5, 0.5], ["Al", "1d", 0, 0, 0.5], ["Al", "2g", 0, 0.5, 0.8687]], "relaxed_in": "r²SCAN", "starting_structure": "a calculated one from the Alexandria database"}, "values": {"plasma_frequency_eV": 4.51, "rms_fermi_velocity_1e5_m_per_s": 6.83, "resistivity_times_mean_free_path_1e-16_ohm_m2": 16.9, "lowest_plasma_frequency_eV": 4.01, "highest_plasma_frequency_eV": 4.73, "resistivity_times_mean_free_path_along_best_axis_1e-16_ohm_m2": 15.5, "resistivity_times_mean_free_path_along_worst_axis_1e-16_ohm_m2": 20.8}, "ground_state": {"method": "r²SCAN", "program": "dft", "energy_above_hull_meV_per_atom": 23, "magnetic_order": "none"}, "notes_on_the_results": {"notes": ["The plasma frequency is 4.73 eV in the ab plane and 4.01 along c, with a root mean square of 4.51. On their own k-mesh, these sums have 0.34 states per eV and atom at the Fermi level.", "The resistivity times λ is 15.5 × 10⁻¹⁶ Ω m² in the ab plane and 20.8 along c, with a harmonic mean of 16.9."]}, "run_times": {"this_property": ["r²SCAN single point with band energies (10 atoms, 256 k-points, bands at 50 k-points): 23 s on 4 vCPUs (AMD EPYC).", "r²SCAN single point with band energies, 6 runs (10 atoms, 256 k-points): from 10 s (bands at 105 k-points) to 23 s (bands at 654 k-points) on 16 vCPUs (AMD EPYC), summing to 1.7 min.", "BoltzTraP2, band interpolation and Boltzmann transport, 4 runs (10 atoms, 5 bands): from 5 s (105 irreducible k-points) to 7 s (654 irreducible k-points) on 4 vCPUs (AMD EPYC), summing to 23 s.", "Together these used 30 vCPU-minutes."]}}